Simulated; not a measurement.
{"series": "S in place of Al at the grain boundaries of CoAl (CsCl type)", "what_changes": "the boundary", "about": "These values are gathered from the members' own records, and the series may have further members that aren't given here. A pair of members is compared in the methods that have both. The methods disagree on it if two put it in opposite orders, each by more than any stated margin, and it's otherwise too close to tell if one is within that margin. Signs are counted likewise. A percentage is null where the mean size is within the margin. Agreement between methods doesn't show that they're right.", "quantities": [{"quantity": "segregation energy, in eV: the guest's lowest form at the boundary less its lowest in the bulk, so negative where it's bound", "methods_and_checks": ["A guest is kept to its named sort of site, in the bulk too, though it may prefer another. In our tests on 6 cases in conducting compounds, twice the area moved the lowest segregation energy by 0.03 eV on average (3% of the mean size, and at most 0.05 eV), and the change in the work of separation by 0.02 eV on average (2% of the mean size, and at most 0.03 eV). Harder searches on other potentials found a form over 0.05 eV lower, in the bulk or at the boundary, in 1 of 20 random cases, and on the faces in 1 of 20. The wider cells were of NiAl, RuAl and TiN, the searches were in those, ZrN and TaN, and neither had a silicide or an antisite. Too few measurements could be compared to pass or fail our segregation energies in conducting compounds. Against the only one, a loosely measured free energy in NiAl, r²SCAN bound the guest too strongly, by 438% of the measured size."], "members": [{"member": "Σ3 (112)[1-10] symmetric tilt boundary"}, {"member": "Σ5 (310)[001] symmetric tilt boundary"}, {"member": "Σ9 (221)[1-10] symmetric tilt boundary"}]}, {"quantity": "change in the ideal work of separation, in eV for each guest, when the boundary is parted into two free faces, with the guest in its lowest form on or just under either face", "methods_and_checks": ["A guest is kept to its named sort of site, in the bulk too, though it may prefer another. In our tests on 6 cases in conducting compounds, twice the area moved the lowest segregation energy by 0.03 eV on average (3% of the mean size, and at most 0.05 eV), and the change in the work of separation by 0.02 eV on average (2% of the mean size, and at most 0.03 eV). Harder searches on other potentials found a form over 0.05 eV lower, in the bulk or at the boundary, in 1 of 20 random cases, and on the faces in 1 of 20. The wider cells were of NiAl, RuAl and TiN, the searches were in those, ZrN and TaN, and neither had a silicide or an antisite. Too few measurements could be compared to pass or fail our changes to cohesion in conducting compounds. r²SCAN had the right sign for 0 of 2 guests that mechanical tests find to strengthen NiAl's boundaries, or for 2 of 2 with the guest left where the cut finds it. No other compound was checked."], "members": [{"member": "Σ3 (112)[1-10] symmetric tilt boundary"}, {"member": "Σ5 (310)[001] symmetric tilt boundary"}, {"member": "Σ9 (221)[1-10] symmetric tilt boundary"}]}]}